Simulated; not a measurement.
{"formula": "Zr3P", "space_group": "P4_2/n", "property": "surface energy and work function", "of": {"face": "(1 0 0)", "termination": "Zr, with P at 0.10 Å beneath it as cut"}, "method": {"name": "r²SCAN on a slab", "program": "dft", "known_error": "In our r²SCAN tests, work functions were 0.2 eV too low on average and up to 0.7 (37 faces of 16 crystals), and five elements' mean surface energies within 21% of measurement; compounds' are untested."}, "notes": ["The surface stress is rough: in our test on one face of a metal, it went from 0.8 to 1.9 N/m with the mesh and the thickness.", "The cut breaks 30.9 Zr–Zr (3.04 to 3.40 Å) and 17.2 Zr–P (2.69 to 2.86 Å) bonds per nm², for the two new faces together.", "The slab is bare and stoichiometric. A learned potential (PET-OMat) chose its cut and starting positions, from which r²SCAN relaxed it. A reconstruction may have been missed, and no other thickness was tried."], "caution": "The crystal's structure or ground state is in some doubt; see the notes after the results.", "structure": {"origin_choice": 2, "cell": {"a": 10.842, "c": 5.372}, "sites": [["Zr", "8g", 0.0347, 0.5705, 0.2348], ["Zr", "8g", 0.1131, 0.2222, 0.029], ["Zr", "8g", 0.1425, 0.6654, 0.7118], ["P", "8g", 0.0438, 0.2086, 0.5377]], "relaxed_in": "r²SCAN", "starting_structure": "a calculated one from the Materials Project", "slab": {"atoms": 32, "thickness_A": 10.8, "surface_cell": {"a": 5.37, "b": 10.84, "gamma": 90.0}}}, "values": {"surface_energy_J_per_m2": 1.97, "work_function_eV": 3.44, "tensile_surface_stress_averaged_over_directions_N_per_m": 2.4, "outer_atoms_move_out_from_slab_middle_A": {"Zr": -0.18}}, "ground_state": {"method": "r²SCAN", "program": "dft", "energy_above_hull_meV_per_atom": 0, "magnetic_order": "none"}, "notes_on_the_results": {"notes": ["Another cut of this face gives 1.96 J/m².", "The remaining notes are on the crystal's structure and ground state.", "Learned potentials relaxed some other structures of this formula and put them higher, and DFT didn't calculate them, so one may still be lower."]}, "run_times": {"this_property": ["The learned potential PET-OMat, first guess at the structure, which DFT may not use (32 atoms): 11 s on 4 vCPUs (AMD EPYC).", "The learned potential PET-OMat, screening and relaxations of candidate slabs, 4 runs: from 42 s (at most 112 atoms, 1 face) to 2.6 min (at most 112 atoms, 12 faces) on 16 vCPUs, summing to 6.7 min.", "r²SCAN relaxation in a fixed cell, 3 runs (cell with vacuum): from 37 s (32 atoms, 28 k-points, 6 steps) to 90 s (64 atoms, 16 k-points, 6 steps) on 16 vCPUs (AMD EPYC), summing to 3.6 min.", "r²SCAN relaxation in a fixed cell, 2 runs (cell with vacuum, 6 steps): 5 s (32 atoms, 28 k-points) and 6 s (64 atoms, 16 k-points) on one H100 GPU.", "r²SCAN single point, 3 runs (cell with vacuum): from 29 s (32 atoms, 55 k-points) to 78 s (64 atoms, 25 k-points) on 16 vCPUs, summing to 2.7 min.", "r²SCAN single point, 5 runs: from 1.7 min (32 atoms, 325 k-points) to 4.2 min (32 atoms, 330 k-points) on 4 vCPUs (Intel Xeon), summing to 14 min.", "Together these used 4.4 vCPU-hours and 11 s of an H100.", "These runs were for 5 cuts of its faces together."]}}